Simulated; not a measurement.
{"material": "amorphous SiO₂/largely crystalline HfO₂ with an oxide layer of 50% Al and 50% Ca, at 3.6×10¹⁴ cations/cm²", "family": "thinner and thicker dipole layers between amorphous silica and largely crystalline hafnia", "design": {"dopant": "Al", "codopant": "Ca", "share": 50, "cations": 4}, "added_cations_1e14_per_cm2": {"Al": 1.81, "Ca": 1.81}, "method": "Learned potentials made this structure. NEP89 quenched the two films, and PET-MAD relaxed them, and then, with every mass set to 25 u, melted the middle of the stack at 5000 K, held it at 3200 K for 4.5 ps, cooled it to 1400 K in 9 ps and then to 100 K, and relaxed it. r²SCAN at 500 eV (PAW, Γ point, dipole correction) then relaxed it for up to 12 steps, towards 0.12 eV/Å. Atoms tagged 0 stayed where the potentials put them, and those tagged 2 moved as one body. The undoped stacks' and crystalline oxides' values were calculated beforehand in the DFT code, with the same PAW files. A threshold shift is the vacuum step of a blank, which is the same stack with a layer of HfO₂, less this stack's. The blank's layer has as many cations as this one. What HSE06 adds to the blank is taken from a blank with eight. No cell was tested for whether bonds still join the silica to the hafnia.", "check_against_measurements": "At this dose the method failed its check. With La, Al and Y, mean shifts from the blank were 0.165 V off, where predicting no shift gives 0.166, though the three came out in the measured order. From the stack with no layer, which wasn't the check's zero, they were 0.05 V off. The measured values were interpolated or scaled from other doses, and the other elements and quantities are unchecked at this one. Measured with Al alone, in other stacks: +40 mV for each 10¹⁴/cm² (Suarez-Segovia et al., IEEE Electron Device Letters), and +0.12 V for 0.56 nm of its oxide (Zheng et al., IEEE Transactions on Electron Devices, 2022). No measured shift was compared for Ca.", "limits": "There is no silicon channel, gate metal or fixed charge, and the layer was put at the interface by hand. The potentials have no explicit long-range electrostatics. PET-MAD's energies favour large dipoles more than r²SCAN's do, so it probably exaggerates differences between layers. The slab's free faces can set its gap. The melt's height is fixed by an assumed volume for each oxide, which the added thickness mostly repeats.", "note": "This is one small glass. Its step scatters from glass to glass by 0.6 to 1.2 V, depending on the layer, so only the mean of many is a prediction. A state's shares are as the DFT code divides it among the atoms, and another division would give other shares.", "zero_of_the_shifts": "The blank only adds HfO₂ to HfO₂, which should shift nothing, yet its vacuum step lies 0.21 ± 0.05 V from that of the stack with no layer, for an unknown cause. So the zero of these shifts is unsure by about that much, and those from the blank were mostly more negative than the measured ones.", "threshold_shift_of_all_cells_V": {"mean": -0.305, "standard_error": 0.076, "cells": 128, "mean_from_the_stack_with_no_layer": -0.091}, "r2SCAN": {"vacuum_step_hafnia_less_silica_eV": -2.556, "slab_gap_eV": 3.434, "highest_filled_state_shares": {"O": 0.94, "Si": 0.04, "Hf": 0.0, "Al": 0.0, "Ca": 0.01}, "lowest_empty_state_shares": {"O": 0.4, "Si": 0.0, "Hf": 0.6, "Al": 0.0, "Ca": 0.0}, "threshold_shift_V": 1.182, "largest_force_left_eV_per_angstrom": 0.056, "dopants": {"Al": {"effective_coordination_number": 3.77, "oxygen_bond_angstrom": 1.784, "share_of_its_oxygens_on_Si": 0.25, "share_of_its_oxygens_on_Hf": 0.88}, "Ca": {"effective_coordination_number": 4.1, "oxygen_bond_angstrom": 2.293, "share_of_its_oxygens_on_Si": 0.44, "share_of_its_oxygens_on_Hf": 0.56}}, "Si_O_Si_bridges": 45, "oxygens_on_one_Si": 7, "O_O_bonds": 0}, "structure_from_the_learned_potentials": {"cell_angstrom": [10.5, 10.5, 27.0], "elements": "O O O O Si O Si O O O O O Si O O Si Si Si O Si Si O O O Si O Si O O Si O O O Si O O O O O Si Si O O Si O O O O O Si Si O O O O O O Si Si O Si O O O Si Si O O Si O O Si O Hf Hf O O O O O O O O O O O O Hf O O Hf Hf O O O Hf Hf O O Hf O Hf Hf O Hf Hf Hf Hf O O Hf O Hf O O O O O O O O O O Hf O O O O Hf Hf Hf Hf O O O O Hf O Hf O O Hf O O Al O Al O O O O Ca Ca", "tags": "010011110010000101000110111100010010000011101100100010111111000110101101212112222211122112221222111211121121112222121111211121222112122222212111111111111", "positions_angstrom": [[7.958, 3.794, 7.379], [6.183, 8.711, 9.762], [5.118, 6.359, 5.079], [9.864, 5.05, 5.828], [3.019, 9.497, 9.392], [0.937, 2.696, 9.554], [3.332, 4.436, 10.682], [7.319, 9.551, 11.711], [9.252, 0.925, 7.53], [0.346, 1.408, 5.397], [3.847, 5.976, 10.693], [6.62, 9.999, 7.393], [1.799, 3.466, 8.341], [5.679, 4.941, 7.168], [5.818, 0.955, 5.22], [9.972, 7.761, 11.917], [1.825, 1.175, 6.075], [4.146, 7.319, 11.535], [1.164, 7.209, 6.286], [4.845, 2.131, 5.77], [5.746, 4.946, 5.535], [6.383, 3.525, 9.453], [6.492, 1.777, 11.576], [1.703, 10.051, 6.08], [1.044, 1.211, 10.21], [4.919, 9.623, 16.271], [7.076, 8.019, 10.979], [7.02, 4.368, 11.869], [5.318, 7.782, 7.408], [0.31, 5.913, 6.86], [3.46, 8.271, 5.734], [4.546, 3.492, 11.353], [8.858, 8.914, 8.559], [5.643, 9.071, 8.342], [3.441, 8.512, 10.642], [2.117, 8.838, 8.159], [7.311, 4.863, 5.07], [4.976, 3.59, 5.018], [1.847, 2.175, 7.363], [2.095, 8.552, 6.56], [9.217, 7.445, 9.129], [10.253, 9.31, 12.394], [7.976, 0.689, 9.797], [9.296, 1.217, 5.901], [8.363, 7.374, 12.16], [3.141, 3.957, 9.113], [4.357, 10.012, 8.66], [9.771, 6.56, 7.885], [7.848, 6.978, 9.839], [6.4, 3.652, 7.852], [5.002, 7.804, 5.808], [8.697, 2.614, 5.325], [10.306, 7.635, 10.323], [8.28, 0.032, 5.351], [10.443, 0.173, 9.665], [8.806, 1.059, 12.455], [3.555, 7.397, 13.063], [9.078, 0.001, 8.829], [7.596, 0.596, 11.368], [1.022, 4.14, 14.593], [6.719, 10.214, 5.756], [3.318, 1.574, 5.497], [5.481, 2.404, 7.281], [0.846, 1.262, 11.845], [10.301, 0.372, 12.741], [8.514, 4.124, 5.882], [2.414, 0.383, 9.973], [6.064, 8.851, 5.131], [6.147, 3.307, 11.044], [5.804, 7.279, 11.768], [1.253, 4.799, 7.592], [3.296, 6.614, 14.484], [6.265, 2.408, 20.158], [8.702, 9.324, 17.795], [7.73, 2.405, 21.55], [10.076, 9.239, 16.284], [10.163, 4.051, 18.323], [1.012, 5.908, 20.161], [1.012, 9.412, 20.158], [1.015, 2.411, 20.167], [8.988, 9.421, 19.96], [3.776, 7.662, 21.917], [10.1, 0.629, 18.13], [7.721, 4.191, 17.454], [2.616, 4.48, 17.429], [6.582, 4.153, 21.98], [3.739, 9.422, 19.961], [0.596, 0.592, 16.256], [6.743, 7.192, 14.513], [3.774, 4.16, 21.927], [5.152, 7.656, 20.451], [7.734, 5.905, 21.549], [7.358, 9.552, 16.305], [1.337, 7.661, 21.97], [8.99, 2.409, 19.968], [5.146, 0.658, 20.45], [7.378, 5.73, 13.322], [7.499, 0.658, 18.299], [1.659, 6.816, 14.945], [10.396, 0.661, 20.452], [4.574, 0.706, 18.247], [6.105, 7.781, 16.182], [3.662, 9.24, 17.78], [6.587, 7.656, 21.976], [4.015, 5.962, 17.752], [6.201, 0.683, 16.769], [7.734, 9.41, 21.546], [3.712, 2.64, 17.826], [2.028, 9.681, 16.68], [3.685, 5.088, 14.401], [2.484, 5.908, 21.546], [6.262, 9.407, 20.161], [2.483, 2.409, 21.555], [9.022, 4.16, 21.924], [10.037, 2.452, 16.242], [1.33, 0.658, 21.979], [5.137, 2.605, 16.417], [5.698, 5.718, 16.667], [2.451, 7.465, 17.963], [0.429, 6.791, 12.704], [9.021, 0.657, 21.925], [10.143, 7.677, 18.339], [4.892, 4.172, 18.441], [8.898, 5.831, 17.88], [6.579, 0.658, 21.976], [3.973, 7.302, 15.834], [3.772, 0.661, 21.923], [1.334, 4.162, 21.982], [10.399, 7.661, 20.448], [8.705, 2.347, 17.792], [0.956, 7.754, 16.684], [10.398, 4.158, 20.456], [7.725, 7.422, 17.556], [8.989, 5.911, 19.964], [9.026, 7.662, 21.917], [3.742, 5.906, 19.964], [2.483, 9.413, 21.545], [3.739, 2.413, 19.969], [5.146, 4.154, 20.455], [10.373, 5.881, 16.469], [6.263, 5.904, 20.165], [0.894, 3.953, 16.552], [5.017, 7.751, 18.299], [6.848, 4.231, 14.61], [6.303, 4.079, 16.247], [9.178, 5.178, 13.906], [0.362, 5.698, 14.023], [2.043, 2.051, 16.762], [2.107, 4.225, 11.652], [7.588, 1.951, 16.077], [0.203, 0.7, 14.283], [2.897, 3.346, 13.396], [8.68, 2.884, 14.233]]}, "structure_after_r2SCAN": {"cell_angstrom": [10.5, 10.5, 27.0], "elements": "O O O O Si O Si O O O O O Si O O Si Si Si O Si Si O O O Si O Si O O Si O O O Si O O O O O Si Si O O Si O O O O O Si Si O O O O O O Si Si O Si O O O Si Si O O Si O O Si O Hf Hf O O O O O O O O O O O O Hf O O Hf Hf O O O Hf Hf O O Hf O Hf Hf O Hf Hf Hf Hf O O Hf O Hf O O O O O O O O O O Hf O O O O Hf Hf Hf Hf O O O O Hf O Hf O O Hf O O Al O Al O O O O Ca Ca", "tags": "010011110010000101000110111100010010000011101100100010111111000110101101212112222211122112221222111211121121112222121111211121222112122222212111111111111", "positions_angstrom": [[7.958, 3.794, 7.379], [6.184, 8.718, 9.759], [5.118, 6.359, 5.079], [9.864, 5.05, 5.828], [3.018, 9.494, 9.375], [0.92, 2.699, 9.544], [3.316, 4.418, 10.666], [7.296, 9.517, 11.712], [9.252, 0.925, 7.53], [0.346, 1.408, 5.397], [3.847, 5.946, 10.638], [6.62, 9.999, 7.393], [1.799, 3.466, 8.341], [5.679, 4.941, 7.168], [5.818, 0.955, 5.22], [9.95, 7.722, 11.863], [1.825, 1.175, 6.075], [4.127, 7.286, 11.479], [1.164, 7.209, 6.286], [4.845, 2.131, 5.77], [5.746, 4.946, 5.535], [6.362, 3.489, 9.444], [6.438, 1.709, 11.554], [1.703, 10.051, 6.08], [1.038, 1.209, 10.175], [4.755, 9.524, 16.09], [7.061, 7.995, 10.956], [7.021, 4.269, 11.828], [5.318, 7.782, 7.408], [0.31, 5.913, 6.86], [3.46, 8.271, 5.734], [4.514, 3.457, 11.341], [8.858, 8.914, 8.559], [5.643, 9.071, 8.342], [3.431, 8.5, 10.62], [2.117, 8.838, 8.159], [7.311, 4.863, 5.07], [4.976, 3.59, 5.018], [1.847, 2.175, 7.363], [2.095, 8.552, 6.56], [9.191, 7.435, 9.103], [10.244, 9.266, 12.336], [7.932, 0.66, 9.759], [9.296, 1.217, 5.901], [8.343, 7.345, 12.132], [3.145, 3.929, 9.108], [4.357, 10.012, 8.66], [9.771, 6.56, 7.885], [7.825, 6.961, 9.815], [6.4, 3.652, 7.852], [5.002, 7.804, 5.808], [8.697, 2.614, 5.325], [10.288, 7.62, 10.282], [8.28, 0.032, 5.351], [10.417, 0.173, 9.675], [8.797, 1.022, 12.359], [3.505, 7.33, 12.996], [9.067, -0.004, 8.813], [7.559, 0.55, 11.319], [0.945, 4.008, 14.456], [6.719, 10.214, 5.756], [3.318, 1.574, 5.497], [5.481, 2.404, 7.281], [0.855, 1.243, 11.813], [10.284, 0.333, 12.647], [8.514, 4.124, 5.882], [2.407, 0.385, 9.941], [6.064, 8.851, 5.131], [6.105, 3.24, 11.014], [5.783, 7.235, 11.721], [1.253, 4.799, 7.592], [3.195, 6.508, 14.374], [6.063, 2.296, 19.973], [8.531, 9.213, 17.613], [7.528, 2.293, 21.365], [9.906, 9.136, 16.118], [9.979, 3.947, 18.158], [0.81, 5.796, 19.976], [0.811, 9.3, 19.972], [0.813, 2.299, 19.982], [8.786, 9.309, 19.775], [3.574, 7.55, 21.731], [9.914, 0.52, 17.981], [7.539, 4.07, 17.306], [2.454, 4.356, 17.262], [6.38, 4.042, 21.795], [3.538, 9.31, 19.776], [0.451, 0.485, 16.134], [6.612, 7.109, 14.389], [3.573, 4.048, 21.742], [4.95, 7.544, 20.266], [7.533, 5.793, 21.364], [7.199, 9.443, 16.144], [1.136, 7.549, 21.784], [8.789, 2.297, 19.783], [4.944, 0.546, 20.265], [7.33, 5.675, 13.217], [7.305, 0.562, 18.126], [1.56, 6.665, 14.832], [10.194, 0.549, 20.267], [4.411, 0.594, 18.065], [5.955, 7.683, 16.044], [3.499, 9.127, 17.584], [6.386, 7.544, 21.791], [3.831, 5.849, 17.576], [6.042, 0.575, 16.576], [7.533, 9.298, 21.361], [3.556, 2.525, 17.641], [1.857, 9.554, 16.525], [3.621, 4.99, 14.309], [2.283, 5.796, 21.361], [6.06, 9.295, 19.976], [2.281, 2.297, 21.37], [8.82, 4.048, 21.738], [9.874, 2.346, 16.084], [1.129, 0.546, 21.794], [4.98, 2.513, 16.226], [5.544, 5.629, 16.539], [2.271, 7.347, 17.791], [0.402, 6.72, 12.606], [8.82, 0.546, 21.74], [9.968, 7.562, 18.161], [4.723, 4.056, 18.26], [8.717, 5.713, 17.699], [6.377, 0.546, 21.79], [3.836, 7.217, 15.724], [3.571, 0.549, 21.738], [1.132, 4.05, 21.796], [10.198, 7.549, 20.263], [8.522, 2.233, 17.608], [0.785, 7.638, 16.521], [10.197, 4.046, 20.27], [7.557, 7.316, 17.414], [8.787, 5.799, 19.779], [8.825, 7.55, 21.732], [3.54, 5.794, 19.779], [2.282, 9.301, 21.36], [3.538, 2.301, 19.784], [4.945, 4.043, 20.27], [10.209, 5.759, 16.315], [6.062, 5.792, 19.979], [0.727, 3.841, 16.398], [4.836, 7.644, 18.136], [6.763, 4.193, 14.509], [6.124, 4.004, 16.099], [9.12, 5.082, 13.771], [0.312, 5.554, 13.845], [1.879, 1.94, 16.621], [2.083, 4.228, 11.629], [7.443, 1.818, 15.883], [0.17, 0.63, 14.186], [2.824, 3.224, 13.323], [8.514, 2.805, 14.055]]}, "run_times": ["melt and quench of 2 cells with the learned potential PET-MAD, 64 runs (153 atoms): 3,004 to 7,152 s each on 4 vCPUs (AMD EPYC).", "r²SCAN relaxation, 128 runs (153 atoms): 80 to 699 s each on 16 vCPUs (AMD EPYC, Intel Xeon).", "HSE06 single point, 4 runs (153 atoms): 375 to 753 s each on 16 vCPUs (AMD EPYC, Intel Xeon)."]}